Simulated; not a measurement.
{"formula": "Sc2GeSe4", "space_group": "Fd-3m", "property": "Seebeck coefficient against doping and temperature", "of": {"carriers": "electrons"}, "method": {"name": "Boltzmann equation at a constant relaxation time, on r²SCAN's bands with spin–orbit coupling and without rVV10", "program": "The DFT code and BoltzTraP2 26.3.1", "known_error": "In our tests on 18 doped crystals with gaps under 1 eV in r²SCAN, it missed 76 measured coefficients by 24 μV/K in the median, and nine in ten by under 100."}, "notes": ["BoltzTraP2 interpolated the bands from 106 k-points that symmetry leaves distinct, and misses further points near the edges by about 3 meV.", "Each mass is that of one parabolic band with as many electrons and the same conductivity or Seebeck coefficient. Those are of the electrons alone, and count the undoped crystal's own among them.", "While one sign of carrier conducts, the coefficient depends on how the relaxation time changes with energy, and not on its length. The second set of values has scattering in proportion to the density of states, which in doped crystals missed measurements by more, nearly always falling short, and sometimes had the wrong sign.", "The highest power factor is sought among the dopings of 10¹⁷ to 10²¹ per cm³ that give the coefficient the carriers' own sign, and leave the Fermi level within 0.5 eV of the gap.", "Doping only moves the Fermi level in the static crystal's bands, which is crude at 10²¹ per cm³. Phonon drag and polarons are left out, and whether the crystal can be so doped or so heated isn't calculated."], "caution": "Some of these results are doubtful; see the notes after them.", "values": {"net_doping_per_cm3": [1e+18, 1e+19, 1e+20, 1e+21], "seebeck_coefficient_microvolt_per_K": {"300 K": [-580, -387, -225, -89], "600 K": [-684, -518, -324, -145], "900 K": [62, -395, -368, -179]}, "seebeck_coefficient_with_scattering_by_density_of_states_microvolt_per_K": {"300 K": [-449, -255, -89, -26], "600 K": [-567, -393, -205, -73], "900 K": [116, -304, -277, -114]}, "conductivity_over_relaxation_time_1e18_per_ohm_m_s": {"300 K": [0.042, 0.42, 4.1, 34], "600 K": [0.034, 0.33, 3.2, 27], "900 K": [0.22, 0.32, 2.5, 22]}, "undoped_seebeck_coefficient_microvolt_per_K": {"600 K": 145, "900 K": 146}, "undoped_seebeck_coefficient_with_scattering_by_density_of_states_microvolt_per_K": {"600 K": 75, "900 K": 189}, "undoped_conductivity_over_relaxation_time_1e18_per_ohm_m_s": {"600 K": 0.0089, "900 K": 0.22}, "undoped_carriers_of_each_sign_per_cm3": {"600 K": 1.1e+17, "900 K": 3.2e+18}, "fermi_level_above_the_conduction_band_bottom_eV": {"300 K": [-0.09, -0.03, 0.04, 0.14], "600 K": [-0.27, -0.15, -0.03, 0.11], "900 K": [-0.38, -0.3, -0.13, 0.07]}, "conductivity_mass_in_electron_masses": {"300 K": [0.67, 0.67, 0.68, 0.83], "600 K": [0.85, 0.86, 0.87, 1.0], "900 K": [1.1, 1.1, 1.1, 1.3]}, "seebeck_mass_in_electron_masses": {"300 K": [2.0, 2.0, 2.6, 3.2], "600 K": [2.8, 2.8, 2.9, 2.9], "900 K": [2.7, 2.7, 2.7, 2.7]}, "highest_power_factor_over_relaxation_time_1e10_W_per_m_K2_s": {"300 K": 32, "600 K": 59, "900 K": 72}, "doping_at_that_power_factor_per_cm3": {"300 K": 4e+20, "600 K": 7e+20, "900 K": 9e+20}, "seebeck_coefficient_at_that_power_factor_microvolt_per_K": {"300 K": -136, "600 K": -171, "900 K": -185}, "gap_of_these_bands_eV": 0.79}, "structure": {"origin_choice": 2, "cell": {"a": 11.253}, "sites": [["Sc", "16c", 0, 0, 0], ["Ge", "8b", 0.375, 0.375, 0.375], ["Se", "32e", 0.2402, 0.2402, 0.2402]], "relaxed_in": "r²SCAN+rVV10", "starting_structure": "a calculated one from the Open Quantum Materials Database"}, "ground_state": {"method": "r²SCAN+rVV10", "program": "dft", "energy_above_hull_meV_per_atom": 88, "magnetic_order": "none"}, "notes_on_the_results": {"notes": ["The undoped crystal's own electrons and holes change the coefficient by 10 μV/K or more up to 10¹⁸ per cm³ at 600 K and up to 10¹⁹ at 900 K, and the second set's often at heavier doping and lower temperature too. Those values, of which some even have their sign reversed, hang on the gap, and on giving electrons and holes the same relaxation time. r²SCAN usually makes a gap too narrow. HSE06 gives these bands a gap of 1.19 eV.", "The bands have a gap of 0.79 eV, against a gap of 0.82 eV without spin–orbit coupling.", "Within 0.3 eV of their bottom, the conduction bands have minima at Γ (one valley, shared by 2 bands), at a point near k = (0.72, 0.72, 0) (12 valleys, 0.08 eV higher), at a point near k = (0.67, 0, 0) (6 valleys, 0.17 eV higher), at W (6 valleys, 0.18 eV higher) and further off at other points. Here k is in the reciprocal axes of the conventional cell. Valleys with a barrier of under 15 meV between them count as one.", "The undoped values hang on the gap, and the coefficient above all on the assumption that electrons and holes have the same relaxation time. At 300 K the gap is too wide for the sums to give them.", "The remaining notes are on the crystal's structure and ground state.", "Another structure of this formula, one built by analogy in space group Pnma, lies 16 meV per atom below the crystal.", "At its size, the gap in r²SCAN+rVV10 is typically 20 to 40% too narrow, by our tests, and can be under half the real one."]}, "run_times": {"this_property": ["r²SCAN single point, 2 runs (14 atoms): 8 s (3×3×3 k-mesh) and 10 s (5×5×5 k-mesh) on 4 vCPUs (AMD EPYC).", "r²SCAN single point with band energies, 3 runs (14 atoms, 4×4×4 k-mesh): from 12 s (bands at 15 k-points) to 16 s (bands at 33 k-points) on 4 vCPUs (AMD EPYC), summing to 42 s.", "r²SCAN+SOC single point with band energies, 3 runs (14 atoms, 4×4×4 k-mesh): from 19 s (bands at 10 k-points) to 46 s (bands at 64 k-points) on 16 vCPUs (AMD EPYC), summing to 1.8 min.", "BoltzTraP2, band interpolation and Boltzmann transport (14 atoms, 10 bands, 106 irreducible k-points): 5 s on 4 vCPUs (AMD EPYC).", "BoltzTraP2, band interpolation and search for valleys (14 atoms, 10 bands, 106 irreducible k-points): 3 s on 4 vCPUs (AMD EPYC).", "Together these used 33 vCPU-minutes."]}}